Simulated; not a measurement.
{"material": "amorphous La₄₀Sr₃₅Zr₁₇Hf₈ oxide", "nominal_atomic_percent": {"Hf": 3.27, "La": 16.33, "O": 59.18, "Sr": 14.29, "Zr": 6.94}, "how_its_cells_were_made": "The learned potential PET-MAD-S 1.6 cooled 6 melts of about 98 atoms (starting temperature 3900 to 4500 K) at 85 to 99 K/ps, with its pressure corrected to DFT's, to 45% of their starting temperature, and then to 300 K in a few ps. VASP, in r²SCAN+rVV10 without spin, then relaxed each glass's atoms and volume at 0 K. Springs kept the hot anions from pairing. So fast a quench leaves more disorder than a real glass has, and the composition may really crystallise or unmix.", "cells": 6, "density": {"method": "The volume that VASP's r²SCAN+rVV10 gave after the learned potential's quench.", "known_error": "It was 4% from the measured density (root mean square) in 45 oxide glasses and dense films.", "g_per_cm3": 5.69}, "thermal_conductivity": {"method": "Calculated by the harmonic theory of Allen and Feldman, in r²SCAN+rVV10 without spin, by our plane-wave PAW DFT code. That relaxed each cell's atoms again at its volume, to 0.003 eV/Å, and found its force constants by perturbation theory, at 500 eV and Γ. They were interpolated to 4×4×4 wavevectors, with the long-ranged forces of the Born charges. A mode's diffusivity sums its couplings to the others by the heat flux, and we gave that sum's delta function a Gaussian's standard deviation of 0.84 to 0.86 meV, which is four spacings of the lower half of the modes. The modes have Bose–Einstein statistics, and the structure is frozen at every temperature. Anharmonicity, the long free paths of sound waves, any electrons' heat and a film's interfaces are left out.", "known_error": "It usually reads low, and it failed its check on films. For about 55 bulk oxide glasses at room temperature, it gave a median 0.8 of the measured value, and 0.65 to 1.1 for eight in ten. About a quarter of those were measured as diffusivities, which we multiplied by our own heat capacities. For 19 oxide and nitride films the median was 0.8 too, but that range was 0.5 to 1.6, and it predicted the changes between one laboratory's films no better than assuming none. In–Zn and In–Ga–Zn oxides read 0.45 to 0.75, and no oxide of Hf or Zr could be checked. Other temperatures are nearly unchecked, and the cold values can be much lower still, as Si₃N₄'s was at 100 K.", "numerical_tests": "In tests on three to fourteen oxide cells each, other k-points, a higher cutoff or HSE06 moved the value at 300 K by under 2%. Twice the atoms moved Al₂O₃'s by 2%, and SiO₂'s by −1 ± 8%. VASP's force constants, with our own sum, agreed within 3% in two cells.", "cautions": ["Some of these results are doubtful; see the notes after them."], "at_300_k_w_per_m_k": 0.711, "its_standard_error_over_the_cells": 0.02, "by_cell_at_300_k_w_per_m_k": {"1": 0.739, "2": 0.762, "3": 0.652, "4": 0.713, "5": 0.701, "6": 0.698}, "thermal_diffusivity_at_300_k_mm2_per_s": 0.339, "by_temperature_w_per_m_k": {"100 K": 0.421, "150 K": 0.544, "200 K": 0.624, "250 K": 0.676, "300 K": 0.711, "400 K": 0.752, "500 K": 0.773, "600 K": 0.785}, "notes_on_the_results": {"cautions": ["In cells 2, 3 and 6, the Bragg reflections are near or over our limit for a glass, so there may be some crystalline order.", "In cells 1 and 6, some interpolated modes away from Γ are imaginary, and are left out."]}}, "minimum_thermal_conductivity": {"method": "Cahill and Pohl's formula, for comparison, with the speeds of sound from Voigt's averages of VASP's r²SCAN+rVV10 elastic constants. For those a learned potential proposed how the ions follow a strain.", "known_error": "For about 75 oxides and nitrides, the value at 300 K was a median 1.0 times the measured one, and 0.7 to 1.6 for eight in ten. Such cells' Young's moduli average about a fifth under the measured ones, so the speeds are probably a tenth low.", "longitudinal_and_transverse_speeds_km_per_s": [4.44, 2.24], "at_300_k_w_per_m_k": 0.71, "at_high_temperature_w_per_m_k": 0.76}, "thermodynamics": {"method": "Our harmonic sums over the same r²SCAN+rVV10 modes of our DFT code, at constant volume.", "known_error": "They weren't checked against measurements. They leave out anharmonicity, expansion, the glass transition and the configurational entropy.", "heat_capacity_j_per_g_k": {"100 K": 0.186, "150 K": 0.26, "200 K": 0.311, "250 K": 0.345, "300 K": 0.368, "400 K": 0.395, "500 K": 0.41, "600 K": 0.418}, "vibrational_entropy_at_300_k_j_per_k_and_mole_of_atoms": 25.5, "zero_point_energy_mev_per_atom": 52.0}, "vibrations": {"method": "Our sums over the same harmonic r²SCAN+rVV10 modes and Allen–Feldman diffusivities of our DFT code, with the cells pooled. A participation ratio is 1 where all atoms share a mode's energy equally.", "known_error": "They weren't checked against measurements. In four cells of various glasses, VASP's wavenumbers agreed within about 5 cm⁻¹ (root mean square). So small a cell describes the lowest band poorly, and overstates a localised mode's participation ratio.", "columns": ["per cent of the modes", "their mean diffusivity in mm²/s", "per cent of the conductivity at 300 K", "their mean participation ratio at Γ", "per cent of the infrared intensity at Γ, by the Born charges of every cell"], "by_wavenumber_per_cm": {"0 to 50": [3.2, 0.74, 8.4, 0.23, 0.4], "50 to 100": [11.5, 0.487, 19.5, 0.28, 1.6], "100 to 150": [13.3, 0.416, 18.9, 0.32, 3.8], "150 to 200": [11.6, 0.322, 12.4, 0.38, 8.2], "200 to 250": [9.8, 0.23, 7.2, 0.37, 11.5], "250 to 300": [9.8, 0.244, 7.3, 0.34, 19.0], "300 to 350": [9.0, 0.277, 7.2, 0.33, 19.2], "350 to 400": [7.7, 0.268, 5.6, 0.31, 10.9], "400 to 450": [6.1, 0.257, 3.9, 0.27, 6.9], "450 to 500": [5.5, 0.28, 3.6, 0.26, 6.0], "500 to 550": [4.3, 0.313, 2.8, 0.24, 6.1], "550 to 600": [3.1, 0.323, 1.9, 0.21, 3.1], "600 to 650": [1.9, 0.276, 0.9, 0.16, 1.9], "650 to 700": [2.0, 0.069, 0.2, 0.1, 0.9], "700 to 750": [1.0, 0.028, 0.0, 0.05, 0.5], "750 to 800": [0.1, 0.003, 0.0, 0.03, 0.0]}}, "dielectric_response": {"method": "Perturbation theory in r²SCAN+rVV10 by our DFT code, on a shifted 2×2×2 mesh, with the ions' part from the harmonic modes at Γ. One soft mode can dominate that part in a cell, so these are medians over every cell.", "known_error": "These weren't themselves checked against measurements. In 356 oxide cells both constants were a median 2% above those of a method in VASP, whose static constant erred by about 25% against measured oxides. That one was 1.6 to 1.8 times too high for five of nine films with much La or Zr, and only 0.4 to 0.6 of the four highest measured constants, those of Nb₂O₅, SrTa₂O₆, LaLuO₃ and a bismuth borate.", "electronic_dielectric_constant": 3.93, "static_dielectric_constant": 21.0, "mean_born_charges_e": {"Hf": 4.48, "La": 3.98, "O": -2.48, "Sr": 2.49, "Zr": 4.57}}, "run_times": ["r²SCAN+rVV10 relaxation, perturbation theory with a field and Allen–Feldman sums in our DFT code, 6 runs (98 atoms): 683 to 856 s each on 16 vCPUs (AMD EPYC, Intel Xeon)."]}